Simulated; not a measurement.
{"material": "amorphous Ga₂O₃", "defect": "interstitial K", "method": "These results are calculated by density functional theory, in the hybrid HSE06 unless a key names another functional. The film is modelled by 6 periodic cells, with no surface, which were chosen from 8 for a low energy and a wide gap. First the learned potential PET-MAD-S 1.6 quenched them from the melt at about 50 K/ps, with springs to keep hot anions from pairing. r²SCAN then aged each by keeping whichever of over 100 local disturbances lowered it, and r²SCAN+rVV10 relaxed it to zero stress. Plain r²SCAN then relaxed its atoms once more. Each site is a random hollow of a cell. The film only relaxes about the defect, and isn't melted or annealed with it, so an impurity that was there during growth may be bonded otherwise. The search can move the defect by a bond or more, and to another place at each charge. Our plane-wave PAW DFT code relaxed each charge at fixed volume and spin, first in r²SCAN (500 eV) from distorted starts and from the neighbouring charges' structures, and then in HSE06 (450 eV) from the best of those, at the k-point (¼, ¼, ¼), with Γ too for the band edges. Spin–orbit coupling and zero-point motion are left out. Charged cells have Kumagai and Oba's correction, and vertical levels that of Gake et al., both in our own code, with the film's dielectric constants from perturbation theory in r²SCAN, at Γ in one to three of its cells.", "known_error": "In our tests, mostly on vacancies, H and main-group guests in oxides and nitrides, a site's thermodynamic level in HSE06 moved by 0.05 eV in VASP at the same structures (root mean square), by 0.2 in a cell four times as large, and by 0.2 with 60% more starts, which moved a mean of six sites by 0.1. Most hardly moved, and a few by 1 eV or more. Those starts moved HSE06's vertical levels by 0.4 eV, and formation energies in both HSE06 and r²SCAN by 0.2, apart from two sites in Si₃N₄. Where we compared them, HSE06's gaps of such cells lay from about 1.5 eV under measured ones (SiO₂ and AlN) to about 1 over (Nb₂O₅), so whether a level near an edge is in a real film's gap isn't settled.", "check_against_measurements": "In HSE06, eleven vertical levels in amorphous oxides were 0.9 eV from measured absorption, photoemission and detrapping energies (root mean square), which misses our bar of 0.6, though an absorption also has the attraction that these leave out. The error in a change was 1.2 eV, against 2.1 for predicting none. HSE06's thermodynamic levels in two silicate glasses failed against redox potentials in melts: under 80% of pairs were in order, and changes were worse than predicting none. A melt compensates each charge and these cells don't, and the errors follow the defect's charge, by about 1 eV for each unit.", "definitions": "A level is the Fermi level at which two relaxed charges are equal in energy, whatever barrier lies between them. A vertical level keeps the atoms of its first charge, and has no attraction between electron and hole. Each method's edges are its own highest filled and lowest empty levels of the same cell with nothing added. They can be tail states, and they and the film's own traps can lie on the miscoordinated atoms that a fast quench leaves. U is the level at which a charge gains an electron less that at which it loses one. It is given only at sites where every carrier is on or beside the defect, and the spin on the K changes in both steps with no bond between anions made or broken, so its mean needn't be the difference of the mean levels. A carrier counts as spread if under about half of it lies in a sphere of 15 atoms' volume. So small a cell can't hold a shallow, hydrogen-like state. A state with no unpaired electron is spin-restricted. Each method has its own state of each charge, which is the lowest that it found, except that one with a spread carrier has to be 0.7 eV lower to count, and one with a carrier trapped elsewhere 0.5 eV. Charges that weren't tried can be lower, as the film itself can trap further carriers. A bond is any contact within 0.45 Å of the covalent radii's sum that no third atom bridges at over 80°. Formation energies have the Fermi level at the method's own valence edge, and exchange atoms with bcc K. They leave out what the glass itself gained, where undoing the defect shows a gain. If the K held all the change, its formal valence would be the charge. An atom's spin or share is that in its Voronoi cell.", "charges_tried": ["+1", "0"], "site": "6 of 6", "place_angstrom": [1.69, 1.65, 5.93], "the_host_cells_atoms_by_number_of_bonds_in_r2scan": {"Ga": {"4": 22, "5": 18, "6": 2}, "O": {"2": 3, "3": 56, "4": 4}}, "structure_before_relaxing_made_from_the_r2scan_host": {"lattice_angstrom": [[10.767, -0.296, 0.068], [-0.297, 10.896, -0.041], [0.068, -0.041, 10.843]], "positions_angstrom": {"Ga1": [1.14, 9.29, 4.59], "Ga2": [8.13, 7.17, 9.25], "Ga3": [4.79, 4.86, 0.23], "Ga4": [2.76, 0.01, 2.78], "Ga5": [1.93, 0.48, 8.75], "Ga6": [10.46, 2.01, 8.88], "Ga7": [9.62, 10.47, 2.36], "Ga8": [2.63, 6.65, 9.75], "Ga9": [4.43, 1.13, 6.6], "Ga10": [5.37, 4.27, 3.19], "Ga11": [-0.05, 8.77, 7.74], "Ga12": [5.37, 4.88, 6.39], "Ga13": [1.69, 6.55, 6.71], "Ga14": [8.33, 4.07, 7.97], "Ga15": [5.57, 1.28, 2.25], "Ga16": [6.08, 7.31, 3.98], "Ga17": [6.95, 11.04, 4.67], "Ga18": [4.02, 10.32, 0.0], "Ga19": [9.45, 6.31, 5.85], "Ga20": [8.25, 4.19, 0.0], "Ga21": [6.28, 8.05, 6.69], "Ga22": [5.65, 3.15, 8.64], "Ga23": [2.65, 7.14, 3.75], "Ga24": [8.39, 2.48, 2.87], "Ga25": [3.41, 2.12, 11.18], "Ga26": [9.33, 2.96, 5.45], "Ga27": [10.01, 5.32, 2.82], "Ga28": [4.48, 9.49, 4.92], "Ga29": [5.53, 7.92, 10.11], "Ga30": [7.33, 6.42, 1.52], "Ga31": [8.85, 9.33, 5.57], "Ga32": [0.51, 1.8, 3.92], "Ga33": [7.67, 0.89, 7.79], "Ga34": [1.18, 8.7, 1.13], "Ga35": [2.63, 3.78, 7.97], "Ga36": [0.85, 4.3, 10.81], "Ga37": [6.8, 9.46, 1.71], "Ga38": [7.45, 1.35, 10.71], "Ga39": [3.2, 9.1, 7.88], "Ga40": [9.34, 10.01, 10.29], "Ga41": [2.76, 3.79, 5.13], "Ga42": [2.18, 4.18, 2.38], "O43": [0.66, 10.89, 3.37], "O44": [6.39, 8.95, 4.95], "O45": [4.17, 9.08, 9.45], "O46": [4.62, 4.16, 4.86], "O47": [1.85, 3.05, 0.83], "O48": [8.11, 0.2, 9.44], "O49": [8.92, 5.49, 1.32], "O50": [6.5, -0.11, 2.95], "O51": [2.04, 2.83, 3.69], "O52": [9.03, 2.27, 7.66], "O53": [2.38, 5.37, 3.85], "O54": [0.07, 2.28, 5.57], "O55": [6.5, 7.65, 8.47], "O56": [3.31, 2.58, 6.48], "O57": [-0.04, 7.01, 7.15], "O58": [5.67, 0.92, 0.41], "O59": [4.03, 4.42, 1.88], "O60": [1.33, 8.23, 2.96], "O61": [5.92, 6.48, 5.75], "O62": [3.74, 1.43, 2.11], "O63": [6.7, 3.9, 7.17], "O64": [8.67, 10.06, 3.92], "O65": [8.17, 10.5, 0.97], "O66": [7.73, 10.59, 6.42], "O67": [5.39, 0.42, 5.21], "O68": [0.04, 0.58, 9.38], "O69": [8.01, 1.86, 4.66], "O70": [8.22, 2.55, 1.02], "O71": [10.43, 9.47, 0.98], "O72": [10.1, 3.4, 10.07], "O73": [6.35, 2.79, 2.83], "O74": [1.39, 9.46, 8.58], "O75": [2.65, 9.86, 1.26], "O76": [4.5, 3.23, 10.19], "O77": [6.45, 5.7, 3.11], "O78": [9.35, 8.56, 9.07], "O79": [8.32, 7.74, 6.36], "O80": [4.35, 6.46, 10.46], "O81": [1.32, 7.36, -0.02], "O82": [1.92, 4.76, 6.51], "O83": [9.19, 4.58, 6.39], "O84": [7.26, 7.95, 2.61], "O85": [0.71, 5.12, 1.68], "O86": [3.22, 0.03, 7.41], "O87": [4.56, 8.86, 6.66], "O88": [2.82, 10.2, 4.4], "O89": [4.4, 4.49, 7.96], "O90": [2.01, 4.9, 9.48], "O91": [1.53, 2.37, 8.52], "O92": [10.02, 1.42, 2.63], "O93": [5.3, 9.14, 0.75], "O94": [4.32, 7.93, 3.7], "O95": [5.84, 1.42, 7.87], "O96": [7.25, 7.6, 0.01], "O97": [9.37, 3.82, 3.69], "O98": [3.19, 0.66, 10.14], "O99": [7.31, 2.98, 9.57], "O100": [10.65, 9.31, 6.05], "O101": [2.78, 7.21, 8.01], "O102": [6.56, 5.01, 0.49], "O103": [8.53, 5.39, 9.23], "O104": [2.04, 7.79, 5.41], "O105": [9.96, 6.56, 4.15], "K106": [1.69, 1.65, 5.93]}}, "gap_in_hse06_ev": 3.7, "gap_in_r2scan_ev": 2.48, "levels": [{"charges": "+1/0", "above_valence_edge_in_hse06_ev": 4.26, "below_conduction_edge_in_hse06_ev": -0.57, "notes_on_hse06": ["Here it lies above the conduction edge, so charge 0 is at best metastable.", "Here a carrier lies mainly on the film's atoms beyond the defect's first neighbours at charge 0, in a trap that the film has anyway or that the defect made."]}], "states_in_hse06": [{"charge": "+1", "unpaired_electrons": 0, "lowest_of_the_charges_tried_at_fermi_levels": "throughout the gap", "formation_energy_in_r2scan_ev": -3.92, "correction_included_in_hse06_ev": 0.34, "bonds_of_the_added_K": "O at 2.54, O at 2.58, O at 2.64, O at 2.67, O at 2.80, O at 2.86, O at 3.05 Å", "other_minima": [{"uncorrected_energy_over_this_in_hse06_ev": 0.3, "unpaired_electrons": 0}], "unpaired_electrons_tried_in_either_method": [0], "starts": {"HSE06": 3, "r²SCAN": 7}, "largest_force_ev_per_angstrom": 0.045, "relaxed_positions_of_atoms_that_moved_over_0.15_angstrom": {"Ga1": [0.39, 8.2, 4.31], "Ga2": [7.97, 7.18, 9.06], "Ga5": [1.93, 0.48, 8.94], "Ga11": [0.26, 8.19, 8.78], "Ga17": [7.07, 11.25, 4.7], "Ga19": [9.51, 6.42, 6.19], "Ga21": [6.04, 7.85, 6.77], "Ga23": [2.86, 7.25, 3.71], "Ga26": [9.41, 3.08, 5.4], "Ga28": [4.53, 9.63, 4.84], "Ga31": [8.46, 9.14, 5.58], "Ga32": [0.49, 1.97, 3.66], "Ga34": [1.08, 8.7, 1.02], "Ga42": [2.26, 4.33, 2.32], "O43": [0.6, 11.07, 3.2], "O44": [6.65, 8.68, 5.15], "O46": [4.68, 3.95, 4.84], "O50": [6.37, -0.19, 3.1], "O51": [2.01, 3.0, 3.59], "O53": [2.67, 5.46, 3.76], "O54": [0.1, 2.34, 5.38], "O55": [6.21, 7.51, 8.54], "O56": [3.2, 2.47, 6.38], "O57": [0.12, 6.92, 7.42], "O59": [4.11, 4.3, 1.85], "O60": [1.32, 7.95, 2.73], "O61": [5.65, 6.38, 5.72], "O64": [8.55, 10.17, 3.95], "O67": [5.53, 0.44, 5.33], "O68": [0.04, 0.58, 9.59], "O69": [8.0, 2.08, 4.68], "O71": [10.29, 9.37, 1.06], "O74": [1.36, 9.56, 8.37], "O78": [9.35, 8.45, 9.31], "O79": [8.17, 7.47, 6.88], "O80": [4.22, 6.46, 10.61], "O81": [1.14, 7.6, -0.49], "O85": [0.78, 5.27, 1.59], "O86": [3.34, 0.13, 7.61], "O89": [4.35, 4.33, 7.9], "O92": [9.88, 1.49, 2.54], "O94": [4.48, 8.06, 3.69], "O98": [3.15, 0.68, 10.29], "O100": [10.21, 8.69, 5.66], "O104": [1.92, 7.66, 5.26], "O105": [10.02, 6.43, 4.3], "K106": [1.24, 0.16, 6.02]}}, {"charge": "0", "unpaired_electrons": 1, "carriers": "some trapped elsewhere in the film", "bonds_of_the_added_K": "O at 2.46, O at 2.55, O at 2.57, O at 2.60, O at 2.78, O at 2.80, O at 3.05 Å", "atoms_with_most_spin": [{"atom": "Ga1", "spin": 0.41, "from_the_added_atom_angstrom": 3.3, "bonds": "O at 1.94, O at 1.95, O at 1.95, O at 2.08 Å"}], "other_minima": [{"uncorrected_energy_over_this_in_hse06_ev": -0.15, "unpaired_electrons": 1, "carriers": "some spread over the cell"}], "unpaired_electrons_tried_in_either_method": [1], "starts": {"HSE06": 3, "r²SCAN": 22}, "largest_force_ev_per_angstrom": 0.018, "relaxed_positions_of_atoms_that_moved_over_0.15_angstrom": {"Ga1": [0.31, 8.44, 4.29], "Ga5": [1.93, 0.47, 8.91], "Ga17": [7.04, 11.21, 4.69], "Ga19": [9.41, 6.26, 6.03], "Ga21": [6.07, 7.9, 6.75], "Ga23": [2.77, 7.26, 3.73], "Ga28": [4.56, 9.6, 4.84], "Ga31": [8.49, 9.15, 5.59], "Ga32": [0.49, 2.03, 3.59], "Ga34": [1.13, 8.62, 1.0], "Ga42": [2.27, 4.36, 2.33], "O43": [0.66, 11.16, 3.13], "O44": [6.52, 8.8, 5.09], "O46": [4.68, 3.98, 4.84], "O51": [2.05, 2.99, 3.57], "O53": [2.62, 5.45, 3.83], "O54": [0.11, 2.38, 5.32], "O56": [3.22, 2.48, 6.38], "O60": [1.34, 7.91, 2.72], "O61": [5.65, 6.41, 5.75], "O67": [5.51, 0.46, 5.31], "O68": [0.06, 0.58, 9.58], "O69": [7.98, 2.04, 4.67], "O74": [1.33, 9.54, 8.37], "O79": [8.16, 7.49, 6.52], "O81": [1.22, 7.39, -0.28], "O86": [3.35, 0.12, 7.6], "O88": [2.95, 10.25, 4.31], "O89": [4.35, 4.33, 7.91], "O92": [9.83, 1.44, 2.56], "O100": [10.29, 9.02, 6.08], "O104": [1.82, 7.74, 5.27], "K106": [1.44, 0.38, 5.91]}}]}